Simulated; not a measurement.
{"formula": "Zr6FeGe2", "space_group": "P-62m", "property": "electric field gradients and quadrupole couplings", "method": {"name": "r²SCAN", "program": "dft", "known_error": "In our tests on 74 crystals, none a known magnet or with a U, 83 quadrupole couplings lay typically 10% from the measured ones, but small ones can be far off, and in four salts with nearly degenerate d orbitals Fe's Mössbauer splittings were mostly 1.6 to 3 times too large."}, "notes": ["The gradients are for atoms at rest. Vzz is the tensor's principal value of largest size. A coupling is the size of eQVzz/h, for the isotope's tabulated quadrupole moment Q (Stone, IAEA, INDC(NDS)-0833, 2021). A site's number counts its element's sites in the structure's order.", "The gradients are those of the magnetic state, whose order, uneven filling of the orbitals or slight distortion can give a site a gradient or an asymmetry that the structure's symmetry forbids. Where it makes a site's atoms differ, the largest is given. An NQR line leaves out the hyperfine field of that order, which would split it.", "The remaining notes are on the crystal's structure and ground state.", "r²SCAN puts the magnetic metals Cr, Fe and Co too low in energy beside many of their compounds, so one that has been made can seem unstable, most of all where that element is among its competing phases.", "r²SCAN can give a metal moments that are too large, or that the real one lacks, and can choose the wrong order."], "caution": "Some of these results are doubtful; see the notes after them.", "values": {"sites": {"Zr1": {"Vzz_1e21_V_per_m2": -2.54, "asymmetry": 0.72, "isotope": "91Zr", "quadrupole_coupling_size_MHz": 10.8, "highest_NQR_line_MHz": 2.99}, "Zr2": {"Vzz_1e21_V_per_m2": -1.63, "asymmetry": 0.18, "isotope": "91Zr", "quadrupole_coupling_size_MHz": 6.92, "highest_NQR_line_MHz": 2.06}, "Fe": {"Vzz_1e21_V_per_m2": 1.45, "asymmetry": 0.0}, "Ge": {"Vzz_1e21_V_per_m2": 3.81, "asymmetry": 0.0, "Vzz_axis": "along c", "isotope": "73Ge", "quadrupole_coupling_size_MHz": 18.1, "highest_NQR_line_MHz": 3.01}}}, "structure": {"cell": {"a": 7.473, "c": 3.71}, "sites": [["Zr", "3f", 0.4111, 0, 0], ["Zr", "3g", 0.7525, 0, 0.5], ["Fe", "1a", 0, 0, 0], ["Ge", "2d", "1/3", "2/3", 0.5]], "relaxed_in": "r²SCAN", "starting_structure": "a calculated one from the Alexandria database"}, "ground_state": {"method": "r²SCAN", "program": "dft", "energy_above_hull_meV_per_atom": 68, "magnetic_order": "ferromagnetic", "kind_of_order_is_decided_in_this_method": false}, "notes_on_the_results": {"notes": ["By Löwdin's projections, Ge's p orbital along the axis of Vzz holds 1.05 electrons, and the two across it 1.12 each on average. These counts move charge from anions to cations, so they compare only between sites with like neighbours, and to about 0.03 electron. In our tests an imbalance of under 0.2 electron followed the gradient poorly.", "At Zr1, Zr2 and Fe, a coarser mesh of k-points may change the gradient by up to a quarter, or by 0.04 × 10²¹ V/m² where it is small.", "The remaining notes are on the crystal's structure and ground state.", "The magnetic order is undecided, since the lowest states are too close to rank with confidence."]}, "run_times": {"this_property": ["r²SCAN single point with electric field gradients, 2 runs (9 atoms, spin-polarised): 52 s (1,377 k-points) and 79 s (2,662 k-points) on 16 vCPUs (AMD EPYC).", "r²SCAN single point (9 atoms, 624 k-points, spin-polarised): 2.0 min on 4 vCPUs (AMD EPYC).", "Together these used 43 vCPU-minutes."]}}